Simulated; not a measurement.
{"formula": "TiSnSe4", "space_group": "C2/m", "property": "plasma frequency and Fermi velocity", "method": {"name": "r²SCAN+rVV10", "program": "The DFT code and BoltzTraP2 26.3.1", "known_error": "In our tests on 28 metals, its plasma frequencies missed the measured ones by 13% in the median and were mostly too high, most of all in the magnets Fe and FeSn, at 1.7 and 2.6 times the measured."}, "notes": ["BoltzTraP2 interpolated the bands from 1074 irreducible k-points. The sums over the Fermi surface are at 300 K, without spin–orbit coupling. The plasma frequency is Drude's, unscreened. All electrons are taken to have one mean free path λ, which isn't calculated. Correlations that make electrons heavier are left out."], "values": {"plasma_frequency_eV": 1.93, "rms_fermi_velocity_1e5_m_per_s": 3.67, "resistivity_times_mean_free_path_1e-16_ohm_m2": 52.9, "lowest_plasma_frequency_eV": 1.49, "highest_plasma_frequency_eV": 2.13, "resistivity_times_mean_free_path_along_best_axis_1e-16_ohm_m2": 40.2, "resistivity_times_mean_free_path_along_worst_axis_1e-16_ohm_m2": 78.6}, "structure": {"cell": {"a": 13.681, "b": 3.685, "c": 6.552, "beta": 117.75}, "sites": [["Ti", "2a", 0, 0, 0], ["Sn", "2d", 0, 0.5, 0.5], ["Se", "4i", 0.1273, 0, 0.443], ["Se", "4i", 0.3755, 0, 0.0309]], "relaxed_in": "r²SCAN+rVV10", "starting_structure": "a calculated one from the Alexandria database"}, "ground_state": {"method": "r²SCAN+rVV10", "program": "dft", "energy_above_hull_meV_per_atom": 66, "magnetic_order": "none"}, "notes_on_the_results": {"notes": ["The plasma frequency is 2.13 eV at 3° from c, 2.09 along b and 1.49 at 3° from the normal to the bc plane, with a root mean square of 1.93. On their own k-mesh, these sums have 0.26 states per eV and atom at the Fermi level.", "The resistivity times λ is 40.2 × 10⁻¹⁶ Ω m² along b, 52.4 at 12° from c and 78.6 at 12° from the normal to the bc plane, with a harmonic mean of 52.9."]}, "run_times": {"this_property": ["r²SCAN+rVV10 single point with band energies, 5 runs (6 atoms, 288 k-points): from 7 s (bands at 146 k-points) to 14 s (bands at 1,074 k-points) on 16 vCPUs (AMD EPYC), summing to 48 s.", "BoltzTraP2, band interpolation and Boltzmann transport, 3 runs (6 atoms, 4 bands): from 3 s (146 irreducible k-points) to 5 s (1,074 irreducible k-points) on 4 vCPUs, summing to 11 s.", "Together these used 14 vCPU-minutes."]}}